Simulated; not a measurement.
{"formula": "PNF2", "space_group": "Cmc2_1", "property": "core-level shift in X-ray photoemission", "of": {"line": "P 2p", "reference": "CoP, in space group 62"}, "method": {"name": "r²SCAN without spin–orbit coupling, with a core electron taken out of one atom in a supercell of 48 atoms, and the valence electrons relaxed (ΔSCF). Our own script subtracts the reference crystal's result", "program": "VASP 6.6.1, with our DFT code and pydefect 0.10.1 for a charged supercell's images", "known_error": "Our only tests on halides were five lines of Cl, Br and I, whose shifts lay from 0.3 eV below rough measured ones to 1.7 above them, and in oxides with a gap most shifts were about 1 eV too high."}, "notes": ["The hole leaves the supercell charged. The screening part includes a correction of +1.05 eV for its periodic images, with the electrons' permittivity of 2.0 to 2.7 that our DFT code gives in r²SCAN.", "Where P is bonded to oxygen or fluorine, as here, its line is less sure than usual. In our tests on oxides, a second code's shifts differed from VASP's by 0.3 to 0.5 eV.", "Counted from the valence band's top, as the known error's measurements of such crystals are too, a shift tells as much of that top as of the atom's charge. Counted from the Fermi level, as most spectra are, the line would lie higher by up to that top's real distance from the conduction band. The top is r²SCAN's, whose error differs between kinds of state, so a small shift between two crystals with unlike tops may be the functional's.", "A positive shift is a higher binding energy than the reference's. The initial-state part is from the level's depth in the ground state, and the screening part is positive where the hole is screened less well than in the reference. Satellites, vibrations and surfaces are left out.", "The level's depth is from the crystal's own cell, and the screening part from two runs of the supercell with the same settings, with the hole and without. There the hole's atom is a species of its own, and the others may have softer PAW files.", "The reference was calculated at its measured structure.", "The remaining notes are on the crystal's structure and ground state.", "The gap of a halide in r²SCAN+rVV10 is typically 25 to 35% too narrow, by our tests."], "values": {"binding_energy_from_the_valence_band_top_eV": 132.36, "binding_energy_shift_eV": 2.86, "initial_state_part_eV": -0.19, "screening_part_eV": 3.05, "counted_from": "the valence band's top", "reference_counted_from": "the Fermi level"}, "structure": {"cell": {"a": 8.373, "b": 5.143, "c": 4.907}, "sites": [["P", "4a", 0, 0.144, 0], ["N", "4a", 0, 0.0999, 0.3135], ["F", "8b", 0.1399, 0.3279, 0.9304]], "relaxed_in": "r²SCAN+rVV10", "starting_structure": "a calculated one from the Materials Project"}, "ground_state": {"method": "r²SCAN+rVV10", "program": "our DFT code", "energy_above_hull_meV_per_atom": 0, "magnetic_order": "none"}, "run_times": {"this_property": ["Our DFT code, r²SCAN DFPT permittivity and Born charges with their ground state (8 atoms, 96 k-points, further k-points of its own for the field's response): 9 s on 4 vCPUs (AMD EPYC).", "pydefect, image-charge correction: 2 s on 4 vCPUs (Intel Xeon).", "Its runs, timed or not, include those on its reference."]}}